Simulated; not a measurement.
{"formula": "K2MgOs3O12", "space_group": "R-3m", "property": "magnetic ground state among collinear orders", "method": {"name": "r²SCAN", "program": "dft", "known_error": "On oxides and halides that come out as metals without a U in our tests, it told rightly whether a magnet has a net moment or is an antiferromagnet in 25 of 44, and gave moments to 32 of 38 that have no magnetic order. Its competing phases and elements may have used any of our builds. Put on one zero, their energies agreed within 0.13 meV per atom in nine of ten, but about one magnetic run in fifty ended in another state."}, "notes": ["The moments are spins alone, and a site's is that within a sphere whose radius is about 0.4 of its atom's shortest bond.", "A label such as O2 counts that element's sites, in the structure's order.", "The values with spin–orbit coupling rest on a further run, with no atom moved and the spins started along c. All the others leave it out.", "The polarisation is averaged over about 0.1 eV, and is negative since it favours the spin of the negative moments.", "Without a U, r²SCAN can turn an insulating oxide or halide with moments into a metal.", "r²SCAN can give a metal moments that are too large, or that the real one lacks, and can choose the wrong order."], "caution": "Some of these results are doubtful; see the notes after them.", "values": {"magnetic_order": "ferrimagnetic", "kind_of_order_is_decided_in_this_method": true, "net_moment_μB_per_formula_unit": 0.01, "magnetisation_T": 0.001, "site_moments_μB": {"Os": [0.09, -0.19], "O2": [0.06, -0.03]}, "spin_polarisation_at_fermi_level_percent": -32, "with_spin_orbit": {"sizes_of_spin_moments_μB": {"Os": 0.09}, "net_spin_moment_μB_per_formula_unit": 0.06}, "without_it_on_the_same_k_points": {"sizes_of_spin_moments_μB": {"Os": 0.12}, "net_spin_moment_μB_per_formula_unit": 0.0}, "list_of_orders": [{"order": "parallel spins on Os with the smaller Os opposed", "energy_meV_per_magnetic_atom": -5.0}, {"order": "no moments", "energy_meV_per_magnetic_atom": 0}]}, "structure": {"cell": {"a": 7.201, "c": 17.743}, "sites": [["K", "6c", 0, 0, 0.3965], ["Mg", "3a", 0, 0, 0], ["Os", "9d", 0.5, 0, 0.5], ["O", "18h", 0.1277, 0.8723, 0.9298], ["O", "18h", 0.1307, 0.8693, 0.1874]], "relaxed_in": "r²SCAN", "starting_structure": "a calculated one from the Alexandria database"}, "ground_state": {"method": "r²SCAN", "program": "dft", "energy_above_hull_meV_per_atom": 47}, "notes_on_the_results": {"notes": ["By their coarse meshes of k-points, the list's energies can be several meV off.", "Spins are opposed in 2/3 of the Os–Os pairs at 3.60 Å.", "This is the lowest state found from seven collinear starts. The list's distances and energies, per Os, are from rougher runs with fewer k-points, on the structure relaxed from parallel spins. With the two compared states relaxed and with the full k-points, the best other state whose large spins aren't parallel lies 4.1 meV per Os higher.", "Spin–orbit coupling takes the ground state's density of states at the Fermi level from 0.12 to 0.16 per eV per atom."]}}